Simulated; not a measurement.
{"formula": "HfNiSn", "space_group": "F-43m", "property": "point defect", "of": {"defect": "As on Sn's site"}, "method": {"name": "r²SCAN supercell at one k-point, searched from several starting structures in PBEsol, corrected for its size, and set against HSE06's band edges", "program": "VASP 6.6.1, with our DFT code for the band edges and the permittivity, and pydefect 0.10.1 for the correction"}, "notes": ["Charges from +1 to −1 were calculated, in a supercell of 48 atoms whose images lie 10.5 Å apart. There, at one mean-value k-point, away from Γ, VASP relaxed ten defect structures with PBEsol, and then, with r²SCAN, the best at each charge that the defect held. A relaxation stops, often at its first step in the second functional, once it is predicted to gain under 4 meV more in the first or 8 meV in the second, and that gain is counted. One that runs out of steps may have up to 50 meV left. The size correction (after Kumagai and Oba) uses a static permittivity of 23.", "Only the nearest neighbours are listed, so longer bonds may be left out.", "The remaining notes are on the crystal's structure and ground state.", "In an intermetallic compound, boride, carbide or silicide of a transition metal, the gap in r²SCAN can be too wide as well as too narrow."], "caution": "Some of these results are doubtful; see the notes after them.", "values": {"host_band_gap_eV": 0.46, "stable_charges": [1, 0], "further_charges_may_be_stable": true, "transition_levels": [{"charges": "+1/0", "above_valence_band_eV": 0.45, "below_conduction_band_eV": 0.01, "kind": "shallow donor"}], "formation_energy_with_fermi_level_at_valence_band_top_eV": {"+1": -0.17, "0": 0.29}, "formation_energy_with_fermi_level_in_mid_gap_eV": 0.07, "growth_for_these_energies": {"favours_the_defect": "most", "chemical_potentials_from_elements_at_0_K_eV": {"As": -0.7, "Sn": -0.14}, "in_equilibrium_with": ["solid HfNiAs from Alexandria"]}}, "structure": {"cell": {"a": 6.077}, "sites": [["Hf", "4a", 0, 0, 0], ["Ni", "4c", 0.25, 0.25, 0.25], ["Sn", "4b", 0.5, 0.5, 0.5]], "relaxed_in": "r²SCAN", "starting_structure": "a calculated one from the Materials Project"}, "ground_state": {"method": "r²SCAN", "program": "our DFT code", "energy_above_hull_meV_per_atom": 0, "magnetic_order": "none"}, "notes_on_the_results": {"notes": ["Aligned by the mean electrostatic potential, HSE06's valence-band top lies 0.07 eV below r²SCAN's, and its conduction-band bottom 0.08 eV below r²SCAN's, whose gap is 0.48 eV with the supercell's settings. These values leave out spin–orbit coupling, which narrows the ground state's gap by 0.07 eV. Unless it is said below, a deep level stays put while those edges move, so its depth changes by that edge's shift.", "The level (+1/0) is shallow: no deeper state of its electron was found by a search that began in PBEsol, and a hydrogen-like model with a calculated band mass of 0.55 free-electron masses binds it by roughly 0.014 eV.", "At a charge of +1, it has 4 Ni at 2.55 Å and 6 Hf at 3.01 Å, where Sn had 4 Ni at 2.63 Å and 6 Hf at 3.04 Å.", "This method can miss carriers that trap themselves on low-spin Co in its oxides, so it may miss one on Ni here, and a shallow level may in truth be deep. At a charge of −1 the extra electrons spread widely from each of the search's usual starting structures that settled in PBEsol, whose conduction band lies too low. So four distorted starting structures were relaxed again at a k-point where that band lies 0.58 eV higher. None gave a settled structure with those electrons localised in the gap. A DX centre isn't ruled out.", "With the Fermi level less than 0.17 eV above the valence-band top its energy is below zero, so it would form until it had pushed the Fermi level back.", "The remaining notes are on the crystal's structure and ground state.", "Learned potentials relaxed some other structures of this formula and put them higher, and DFT didn't calculate them, so one may still be lower."], "on_the_method": {"known_error": "Twenty donors' levels were 0.15 eV from measured ones on average, but the seven deeper than 0.1 eV were 0.4 off and the worst 1.4; formation energies were 0.5 eV off for Schottky and Frenkel pairs, nearly all in halides, and a like calculation of neutral oxygen vacancies was 0.8 eV off."}}, "run_times": {"this_property": ["Our DFT code, r²SCAN single point (3 atoms, 6×6×6 k-mesh): 5 s on 4 vCPUs (AMD EPYC).", "Our DFT code, HSE06 single point with band energies (3 atoms, 7×7×7 k-mesh, bands at 2 k-points): 20 s on 16 vCPUs (AMD EPYC).", "Our DFT code, r²SCAN single point with band energies (3 atoms, 7×7×7 k-mesh, bands at 4 k-points): 5 s on 4 vCPUs (AMD EPYC).", "Our DFT code, r²SCAN DFPT Γ-point phonons, permittivity and Born charges with their ground state (3 atoms, 7×7×7 k-mesh, further k-points of its own for the field's response): 38 s on 4 vCPUs (Intel Xeon Platinum 8259CL).", "pydefect, finite-size charge corrections, 9 runs: 2 to 3 s each on 4 vCPUs (AMD EPYC), summing to 22 s.", "Its runs, timed or not, include those on the perfect crystal, and any on an element, but not those behind its hull of competing phases."]}}